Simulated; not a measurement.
{"material": "amorphous In₆₄Zn₂₁Sn₁₅ oxide", "family": "amorphous oxide semiconductors", "design": {"base": "In", "second": "Sn", "second_percent": 15, "third": "Zn", "third_percent": 21, "fourth": null, "fourth_percent": 0}, "nominal_atomic_percent": {"In": 25.91, "O": 59.51, "Sn": 6.07, "Zn": 8.5}, "method": "One cell of this glass, which learned potentials quenched from the melt and DFT then relaxed. One cell's values scatter about the glass's. Springs kept the hot anions from pairing. So fast a quench leaves more disorder than a real glass has, and the composition may really crystallise or unmix. VASP then calculated the cells in r²SCAN+rVV10 at one k-point, without spin. A cell counts as relaxed if no force is over 0.15 eV/Å. A learned potential proposes how the ions follow a strain or a field, and directions in which it slides are pinned. That can leave one cell's modulus a fifth too high. The moduli are Voigt's averages, an upper bound. Neighbours are counted within 1.32 times the cation's usual distance to its three nearest anions, and their means are over the cations. The mean bond length averages each kind of bond's median. The formation energy is from the elements' crystals and molecules, whose runs had their own cutoff and k-meshes, with no correction. The electrons' responses are plain r²SCAN's. The spectrum is of independent electrons on a finer mesh, with the empty bands raised by HSE06's shift. Tauc's line is fitted where α is 30,000 to 200,000 per cm, and no gap is given where it ends well below the cells' lowest transitions. The index is at 633 nm, from ε∞ in a finite field, with that spectrum's dispersion.", "check_against_measurements": {"summary": "Against measurements on dense films and bulk glasses of oxides and oxynitrides, this method's mean error, and its root-mean-square error in a change, were: density 1% low and 5% (45 cases); Young's modulus 18% low and 21% (29 cases); index 1% high and 3% (34 cases); dielectric constant κ 3% low and 37% (76 cases); Tauc gap 13% low and 23% (31 cases, and 1 with no value). Over amorphous materials of all sorts, they were 1% high and 2% for 50 bond lengths, and 1% high and 13% for 53 coordination numbers. No formation energy or thermal conductivity was compared.", "properties": {"density": {"bar": "met", "least_change_taken_as_resolved": "12%"}, "Young's modulus": {"bar": "missed, with an error in a change of 21% (23% among films), against a bar of 11% and 64% for predicting no change", "least_change_taken_as_resolved": "26%"}, "refractive index": {"bar": "missed, with an error in a change of 4.1% among films, against a bar of 3.5% and 19% for predicting no change", "least_change_taken_as_resolved": "7%"}, "dielectric constant κ": {"bar": "missed, with an error in a change of 37% (45% among films), against a bar of 15% and 90% for predicting no change", "least_change_taken_as_resolved": "57%"}, "mean bond length": {"bar": "missed, with an error in a change of 2.7% among films, against a bar of 2% and 22% for predicting no change", "least_change_taken_as_resolved": "4%"}, "mean coordination number": {"bar": "missed, with an error in a change of 13% (15% among films), against a bar of 10% and 69% for predicting no change", "least_change_taken_as_resolved": "17%"}}}, "atoms_in_the_cell": {"In": 26, "O": 60, "Sn": 6, "Zn": 9}, "density_g_per_cm3": 6.738, "youngs_modulus_gpa": 114.133, "mean_coordination": 5.439, "mean_bond_length_angstrom": 2.119, "formation_energy_ev_per_atom": -1.75, "bulk_modulus_gpa": 121.001, "shear_modulus_gpa": 42.499, "failures": [], "structure_from_the_learned_potential": {"cubic_cell_side_angstrom": 10.921, "positions_angstrom": {"In": [[10.166, 10.277, 7.228], [7.819, 5.227, 2.963], [5.056, 5.283, 1.193], [7.415, 9.019, 8.212], [7.695, 6.892, 5.859], [6.29, 8.279, 2.78], [8.957, 0.171, 2.096], [9.589, 1.235, 9.888], [5.757, 3.632, 5.877], [0.132, 3.232, 2.071], [0.439, 0.366, 4.355], [10.454, 6.533, 8.396], [7.827, 3.925, 10.766], [8.068, 7.591, 0.051], [2.628, 5.405, 6.637], [8.5, 3.957, 7.318], [1.998, 6.156, 2.549], [6.369, 0.21, 0.393], [5.99, 2.517, 2.889], [3.262, 1.644, 6.59], [9.838, 8.014, 3.254], [2.816, 3.064, 3.722], [5.605, 6.207, 8.633], [6.756, 1.292, 8.015], [7.611, 10.396, 5.168], [4.646, 9.017, 6.327]], "O": [[3.918, 4.512, 5.217], [10.595, 9.945, 2.917], [0.798, 6.382, 6.44], [7.108, 3.704, 4.231], [9.442, 8.287, 9.357], [8.474, 10.876, 8.587], [8.145, 1.466, 0.56], [2.699, 1.415, 8.73], [1.159, 4.519, 3.655], [7.444, 2.34, 6.383], [8.047, 8.929, 3.719], [0.676, 9.894, 8.813], [8.621, 8.802, 6.498], [3.989, 6.625, 2.649], [4.92, 2.551, 7.473], [6.401, 6.591, 4.23], [5.401, 9.575, 4.359], [3.288, 10.46, 6.898], [3.379, 7.406, 5.69], [6.631, 5.089, 7.072], [9.402, 4.432, 1.661], [10.013, 1.753, 3.183], [4.401, 1.65, 4.479], [9.839, 3.631, 5.664], [6.877, 6.654, 1.555], [5.596, 1.209, 9.731], [5.05, 1.02, 1.795], [9.187, 6.26, 4.215], [3.544, 5.906, 8.378], [1.725, 8.228, 1.025], [1.664, 1.836, 5.194], [1.251, 5.267, 0.852], [5.781, 4.598, 10.071], [9.472, 0.524, 5.586], [7.389, 0.876, 3.541], [8.864, 5.688, 10.12], [4.288, 3.802, 2.472], [10.506, 10.661, 0.344], [2.471, 10.362, 3.66], [2.942, 3.718, 10.116], [3.908, 8.917, 9.217], [0.308, 2.338, 10.833], [7.559, 9.58, 1.082], [0.646, 9.71, 5.816], [0.608, 4.797, 9.119], [8.249, 2.831, 9.057], [9.962, 7.642, 1.107], [4.745, 9.318, 1.68], [1.735, 1.904, 2.303], [3.852, 6.619, 0.01], [2.001, 3.454, 7.201], [6.313, 10.434, 6.894], [2.57, 10.47, 10.884], [9.102, 5.919, 7.059], [10.814, 1.779, 8.13], [6.746, 3.969, 1.573], [6.506, 7.85, 9.668], [6.061, 7.685, 7.051], [1.097, 7.307, 9.593], [0.949, 7.542, 3.69]], "Sn": [[3.565, 8.622, 0.241], [1.339, 2.885, 9.122], [0.127, 8.842, 10.567], [4.301, 10.849, 3.268], [2.618, 10.376, 8.815], [2.302, 5.662, 9.998]], "Zn": [[8.669, 2.238, 4.661], [0.343, 2.643, 6.389], [4.503, 6.286, 4.467], [1.503, 9.165, 2.643], [4.608, 2.955, 9.465], [10.683, 5.316, 5.111], [1.514, 8.072, 5.573], [10.331, 5.705, 0.479], [1.39, 0.822, 0.774]]}}, "structure_relaxed_by_dft": {"cubic_cell_side_angstrom": 10.894, "positions_angstrom": {"In": [[10.169, 10.314, 7.23], [7.802, 5.187, 2.952], [5.046, 5.265, 1.182], [7.421, 8.991, 8.202], [7.735, 6.993, 5.742], [6.232, 8.213, 2.798], [8.96, 0.224, 2.065], [9.559, 1.246, 9.87], [5.74, 3.596, 5.852], [0.159, 3.255, 2.03], [0.443, 0.375, 4.342], [10.416, 6.528, 8.343], [7.801, 3.917, 10.732], [8.031, 7.575, 0.056], [2.611, 5.399, 6.625], [8.443, 3.992, 7.299], [2.009, 6.18, 2.531], [6.342, 0.153, 0.4], [5.983, 2.493, 2.868], [3.252, 1.641, 6.57], [9.791, 7.98, 3.23], [2.814, 3.073, 3.724], [5.597, 6.193, 8.599], [6.734, 1.282, 8.002], [7.622, 10.391, 5.164], [4.649, 8.981, 6.326]], "O": [[3.885, 4.467, 5.213], [10.512, 9.915, 2.943], [0.773, 6.37, 6.432], [7.108, 3.654, 4.215], [9.4, 8.279, 9.349], [8.439, 10.86, 8.599], [8.094, 1.464, 0.548], [2.69, 1.409, 8.707], [1.172, 4.536, 3.644], [7.432, 2.322, 6.372], [7.963, 8.715, 3.91], [0.681, 9.861, 8.804], [8.676, 8.84, 6.527], [4.005, 6.653, 2.644], [4.907, 2.522, 7.465], [6.375, 6.483, 4.216], [5.355, 9.531, 4.339], [3.296, 10.433, 6.872], [3.369, 7.37, 5.691], [6.556, 5.027, 7.09], [9.376, 4.42, 1.634], [10.014, 1.786, 3.161], [4.418, 1.645, 4.472], [9.808, 3.659, 5.676], [6.854, 6.622, 1.547], [5.564, 1.154, 9.713], [5.027, 1.019, 1.776], [9.195, 6.207, 4.17], [3.528, 5.904, 8.362], [1.724, 8.205, 1.016], [1.665, 1.845, 5.174], [1.245, 5.249, 0.86], [5.76, 4.583, 10.05], [9.477, 0.563, 5.565], [7.383, 0.826, 3.505], [8.812, 5.686, 10.078], [4.279, 3.808, 2.472], [10.495, 10.648, 0.357], [2.439, 10.373, 3.607], [2.929, 3.707, 10.09], [3.901, 8.874, 9.165], [0.305, 2.336, 10.804], [7.562, 9.533, 1.162], [0.684, 9.727, 5.825], [0.576, 4.782, 9.099], [8.248, 2.836, 9.031], [9.933, 7.619, 1.105], [4.766, 9.308, 1.64], [1.765, 1.936, 2.276], [3.829, 6.596, 0.022], [1.982, 3.451, 7.184], [6.305, 10.402, 6.868], [2.6, 10.448, 10.851], [8.989, 5.976, 7.06], [10.799, 1.719, 8.1], [6.728, 3.94, 1.566], [6.453, 7.859, 9.662], [6.096, 7.659, 7.007], [1.082, 7.287, 9.562], [0.938, 7.535, 3.688]], "Sn": [[3.57, 8.598, 0.226], [1.331, 2.875, 9.093], [0.114, 8.818, 10.546], [4.285, 10.823, 3.254], [2.62, 10.344, 8.781], [2.284, 5.646, 9.972]], "Zn": [[8.663, 2.262, 4.652], [0.32, 2.63, 6.369], [4.483, 6.234, 4.467], [1.465, 9.153, 2.624], [4.601, 2.937, 9.445], [10.705, 5.291, 5.046], [1.506, 8.068, 5.572], [10.3, 5.688, 0.445], [1.427, 0.829, 0.771]]}}, "run_times": ["melt and quench on the learned potential PET-MAD-S 1.6 (with VASP's single points, to correct its pressure), 6 runs (99 to 101 atoms): 4,258 to 6,833 s each on 16 vCPUs (AMD EPYC).", "r²SCAN+rVV10 relaxation in VASP, 6 runs (99 to 101 atoms): 1,022 to 10,670 s each on 16 vCPUs (AMD EPYC, Intel Xeon).", "r²SCAN response to a field in VASP, 4 runs (99 to 101 atoms): 2,124 to 3,726 s each on 16 vCPUs (AMD EPYC).", "r²SCAN+rVV10 force constants in VASP, 4 runs (99 to 101 atoms): 1,433 to 2,281 s each on 16 vCPUs (AMD EPYC, Intel Xeon).", "r²SCAN+rVV10 elastic constants in VASP, 6 runs (99 to 101 atoms): 2,791 to 4,145 s each on 16 vCPUs (AMD EPYC).", "HSE06 levels in VASP, 4 runs (99 to 101 atoms): 213 to 404 s each on 16 vCPUs (AMD EPYC, Intel Xeon).", "r²SCAN optical spectrum in VASP, 4 runs (99 to 101 atoms): 1,647 to 4,029 s each on 16 vCPUs (AMD EPYC, Intel Xeon).", "r²SCAN response to a field in VASP (again, by damped steps, as the Born charges had missed their sum rule) (99 atoms): 2,641 s on 16 vCPUs (Intel Xeon)."]}